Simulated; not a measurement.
{"formula": "Tl2ZrCl5F", "space_group": "I4mm", "property": "relaxed structure and formation energy", "method": {"name": "r²SCAN+rVV10", "program": "our DFT code"}, "notes": ["The values with spin–orbit coupling rest on a further run, with no atom moved. All the others leave it out. In our tests on six compounds, our DFT code and VASP differed by 0.01 eV per atom on average in the coupling's effect on the formation energy.", "The hull is built from a list of measured and predicted phases of these elements, in the same method. Most of those were relaxed by a learned potential and then loosely by DFT, which in a few left the potential's cell as it was.", "In our tests the cohesive energies of 22 transition metals missed by 0.4 eV per atom on average, and a compound carries its elements' errors in proportion.", "Without spin–orbit coupling, which lowers free atoms of Tl, Pb, Bi and Po, the cohesive energy is too high.", "A label such as Cl1 counts that element's sites, in the structure's order.", "Our list of phases has no other structure of this formula, so none was compared.", "The gap of a halide in r²SCAN+rVV10 is typically 25 to 35% too narrow, by our tests."], "structure": {"cell": {"a": 7.05, "c": 9.457}, "sites": [["Tl", "4b", 0, 0.5, 0], ["Zr", "2a", 0, 0, 0.2542], ["Cl", "2a", 0, 0, 0.9927], ["Cl", "8c", 0.2485, 0.2485, 0.247], ["F", "2a", 0, 0, 0.4603]], "relaxed_in": "r²SCAN+rVV10", "before_relaxation": {"source": "a calculated one from the Alexandria database", "space_group": "I4mm", "cell": {"a": 7.326, "c": 9.856}, "sites": [["Tl", "4b", 0, 0.5, 0], ["Zr", "2a", 0, 0, 0.2287], ["Cl", "2a", 0, 0, 0.9747], ["Cl", "8c", 0.2416, 0.2416, 0.2226], ["F", "2a", 0, 0, 0.4297]]}}, "values": {"formation_energy_eV_per_atom": -2.029, "energy_above_hull_meV_per_atom": 41, "cohesive_energy_eV_per_atom": 4.04, "band_gap_eV": 3.62, "gap_is_direct": false, "least_direct_gap_eV": 3.76, "density_g_per_cm3": 4.92, "volume_Å3_per_atom": 26.11, "magnetic_order": "none", "formation_energy_with_spin_orbit_eV_per_atom": -1.986, "band_gap_with_spin_orbit_eV": 3.6, "least_direct_gap_with_spin_orbit_eV": 3.72, "dimensions_of_bonding": 3, "is_polar": true, "nearest_neighbours_Å": {"Zr–F": 1.95, "Zr–Cl": 2.47, "Tl–Cl": 3.42}, "neighbours": {"Tl": "10 Cl (4 at 3.42, 4 at 3.46 and 2 at 3.53 Å)", "Zr": "1 F at 1.95 Å and 5 Cl (1 at 2.47 and 4 at 2.48 Å) [ZrFCl₅ octahedron]", "Cl1": "1 Zr at 2.47 Å and 4 Tl at 3.53 Å", "Cl2": "1 Zr at 2.48 Å and 4 Tl (2 at 3.42 and 2 at 3.46 Å)", "F": "1 Zr at 1.95 Å"}, "shortest_distances_of_other_pairs_Å": {"Tl–F": 3.54}, "lowest_mixture_of_other_formulas": [{"formula": "Tl2ZrCl6", "space_group": "P2_1/c", "share_of_atoms": 0.75, "formation_energy_eV_per_atom": -1.823, "structure_is_from": "Alexandria"}, {"formula": "ZrF4", "space_group": "P2_1/c", "share_of_atoms": 0.139, "formation_energy_eV_per_atom": -4.088, "structure_is_from": "the Materials Project"}, {"formula": "TlCl", "space_group": "Pm-3m", "share_of_atoms": 0.111, "formation_energy_eV_per_atom": -1.214, "structure_is_from": "the Materials Project"}], "energy_above_that_mixture_meV_per_atom": 41}, "notes_on_the_results": {"notes": ["DFT reaches this structure both by itself and after a learned potential has taken the relaxation's first steps. No distortion of lower symmetry was looked for, except any that an order of spins or orbitals brings, so the crystal may be unstable against one.", "Through its 10 Cl, Tl shares faces with 6 Tl and 2 Zr, edges with 2 Zr, and corners with 10 Tl. Through its 5 Cl and 1 F, Zr shares faces with 4 Tl, and edges with 4 Tl.", "The formation energy is relative to hcp Tl, ω-Zr (lower in r²SCAN+rVV10 than its usual form), Cl₂ molecules and F₂ molecules.", "No moments survive from a start with parallel spins.", "The band gap is indirect, from the zone-boundary point k = (0, 0, 1) to Γ. The least direct gap lies at Γ. Here k is in the reciprocal axes of the conventional cell."], "on_the_method": {"known_error": "On compounds with a large volume per atom in our tests, it missed measured formation enthalpies by 0.06 eV per atom and volumes by 1.7% on average. Its competing phases and elements may have used any of our builds. Put on one zero, their energies agreed within 0.13 meV per atom in nine of ten, but about one magnetic run in fifty ended in another state."}}, "run_times": {"relaxation_and_ground_state": ["The learned potential PET-MAD, first guess at the structure, which DFT may not use (9 atoms): 10 s on 4 vCPUs (Intel Xeon).", "Our DFT code, r²SCAN+rVV10 single point, 3 runs (9 atoms): from 6 s (3×3×3 k-mesh) to 21 s (75 k-points, spin-polarised) on 4 vCPUs (Intel Xeon), summing to 47 s.", "Our DFT code, r²SCAN+rVV10 relaxation, 2 runs (9 atoms): 15 s (3×3×3 k-mesh, 6 steps) and 34 s (75 k-points, 7 steps) on 4 vCPUs (Intel Xeon).", "Our DFT code, r²SCAN+rVV10 relaxation (9 atoms, 192 k-points, 2 steps): 6 s on 16 vCPUs (Intel Xeon).", "Our DFT code, r²SCAN+rVV10 single point with band energies, 2 runs (9 atoms, 75 k-points): 8 s (bands at 6 k-points) and 15 s (bands at 34 k-points) on 4 vCPUs (Intel Xeon).", "Our DFT code, r²SCAN+rVV10+SOC single point with band energies (9 atoms, 3×3×3 k-mesh, bands at 8 k-points): 6 s on 16 vCPUs (Intel Xeon).", "Together these used 12 vCPU-minutes."]}}